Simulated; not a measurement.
{"defect": "a vacancy of O", "place": "1.3 Å from the electrode's outer plane at interface 1", "stack": "amorphous HfO₂ between TiN(111) electrodes with 5.2 more O per nm²", "series": ["A vacancy of O, in a stack of amorphous HfO₂ between TiN(111) electrodes with 5.2 more O per nm², by its depth", "A vacancy of O at the interface, for amorphous HfO₂ between electrodes, by the electrode"], "model": "The clean cell has 276 atoms and an area of 116 Å², with sides of 10.8 and 10.8 Å. It repeats the electrode and the oxide with no vacuum, so it's a shorted capacitor with two interfaces, whose outer planes of metal are 18.9 Å apart. The electrode is 7 atomic planes of rock-salt TiN(111), ending in Ti. It has r²SCAN's lattice. The oxide has 6 O atoms beyond its formula for each interface. So thin a glass lies partly in layers along the electrodes. The Ti-ended electrode has taken more than the further oxygen, and has left three or four neutral O vacancies through the film, so this oxide is reduced, and most of its inner sites lie near one. The learned potential PET-MAD melted the oxide and cooled it over 19 ps to its bulk's density, with springs that kept the electrode whole and the layers from mixing. r²SCAN took one such stack, tried 56 local disturbances on it (none of the last round lowered it by over 0.06 eV), and relaxed its atoms and period. It is one model, and a real interface has many structures. A barrier comes from a straight line through the oxide's inner potentials, extended towards the metal, though in a glass they can bend. ", "method": "Plane-wave PAW DFT, with waves that fade out about a cutoff of 510 eV and end at 561, a shifted 2×2×1 k-mesh and 0.2 eV of Gaussian smearing, extrapolated to none. The meta-GGA r²SCAN relaxed all the atoms. The screened hybrid HSE06, the meta-GGA LAK and the GGA PBEsol are single points on its structures. Each functional's last run had a search for lower electronic states, and a free spin unless a note says otherwise. A hybrid gives the oxide the widest gap of these, and is the least suited to the metal. The learned potential PET-MAD relaxed 11 starts at this site. r²SCAN relaxed 3 of the resulting forms. Before r²SCAN's lowest form was chosen, another learned potential relaxed 64 distortions of the best so far, and r²SCAN relaxed 1 of the new forms that it gave. The lattice is the clean stack's. Every formation energy includes r²SCAN's step to a 4×4×1 mesh, which is −0.06 eV. The oxide's band edges are its bulk's in the same functional, lined up by the potential at its inner atoms. A glass's lie in the tails of its bands. The cell is neutral, so any charge on the defect comes from the electrodes, whose Fermi level sets it. Every value is for this cell's 8.6 × 10¹³ defects per cm², with no correction to a lone defect. Inside the oxide that density favours smaller charges, lowers a positive defect's levels and raises a negative one's. No value has vibrations or temperature.", "known_errors": "Against 10 measured barriers for electrons, in stacks with stoichiometric interfaces, HSE06 was 1.34 eV off on average (42% of their size), mostly too low. That failed our check, as it did no better between like cases than predicting no change. Against 8 measured barriers for electrons, in stacks with oxidised interfaces, HSE06 was 0.80 eV off on average (25% of their size), mostly too low. That failed our check, as it did no better between like cases than predicting no change. A defect's shift of the barrier had the measured sign in 9 of 9 cases in HSE06, as a median over sites, though 7 of those medians were under 0.1 eV. No formation energy or size of a shift was checked. Where this model's barriers differ from a real gate's, a defect inside the oxide can take another charge there, and its energy differs by about its charge times that. In r²SCAN, doubling the cell's area (at one k-point) lowered the formation energies of charged defects inside the oxide by 0.07 to 0.21 eV in HfO₂ (four cases, averaging 3.5% of their mean size) and by 0.4 to 0.5 eV in SiO₂ (three, 23%). It moved two in amorphous Al₂O₃ by −0.1 and +0.7 eV, the second of which had rebuilt the small cell's glass, and two at an interface by up to 0.06 eV. A harder search, from other random starts, agreed within 0.02 eV in 22 of 23 sampled cases, and lowered one O vacancy in a glass by 1.4 eV (23%). Both used only PET-MAD. Further starts from another learned potential lowered 5 of 50 cases by over 0.1 eV, by a median of 0.4 eV (19%) and up to 4.8, and the method says whether this case had those. No search annealed, so a lower form can still be missed, above all in a glass.", "notes": ["In r²SCAN N83 has left its own site and taken the O's, so the values include that move, and the vacancy is no longer at the place given.", "The barrier's shift is this form's, and not the defect's in general. In r²SCAN another form, in which no atom has left its site, is 0.11 eV higher, and at this cell's density shifts it by −0.06 eV instead of +0.18.", "In PBEsol the oxide's inner atoms hold a little charge at the Fermi level, in the tails of the electrode's states or in states of their own.", "The clean oxide has filled states of its own in its gap, 0.7 and 1.3 eV under the Fermi level in r²SCAN.", "With a free spin HSE06 makes a false magnet of this electrode (0.12 μB on its average atom), so its values here have no spin."], "conventions": "A formation energy exchanges atoms with O₂ molecules. Edges and peaks count from the Fermi level, and the near atoms' places from the defect, with z rising through the oxide from interface 1 to 2. The barrier runs from the Fermi level to the oxide's conduction edge. The bands' shift fades towards a far electrode because the two are shorted. The barrier's shift follows that of the bands back to the nearer interface, and a positive one raises the electrode's effective work function. A peak is one in the density of Kohn–Sham states on the oxide's atoms near the defect, between −5 and +2.8 eV, and isn't a charge transition level. An orbital of both spins that lay wholly on those atoms would count as two states. The energy of moving this site's O atom elsewhere is the vacancy's formation energy plus that of the O in its new place, in a separate cell with r²SCAN's structure, so the two don't interact. A negative scavenging energy means that the electrode's interior would take it. An O that is added at the interface often takes another's site and pushes that one along it or into the oxide, so its energy depends on this model's structure.", "the_site_in_the_clean_stack_in_r²SCAN": [{"atom": "O268", "bonds_angstrom": ["Hf 2.06", "Ti 2.09", "Ti 2.12", "Ti 2.21"], "bader_charge": -1.39}], "formation_energy_eV": {"HSE06": 5.39, "LAK": 5.46, "r²SCAN": 5.74, "PBEsol": 5.62}, "scavenging_energies_eV": {"between the electrode's inner atoms": {"HSE06": 6.38, "LAK": 6.85, "r²SCAN": 6.84, "PBEsol": 6.73}, "in a vacancy of N that the electrode already has": {"HSE06": 0.98, "LAK": 0.68, "r²SCAN": 0.85, "PBEsol": 1.1}}, "moving_its_O_to_the_nearer_interface_eV": {"HSE06": -0.15, "LAK": -0.46, "r²SCAN": 0.0, "PBEsol": 0.35}, "electron_barrier_of_the_clean_interface_eV": {"HSE06": 0.58, "LAK": 0.39, "r²SCAN": 0.41, "PBEsol": 0.34}, "shift_of_that_barrier_eV": {"HSE06": 0.23, "LAK": 0.19, "r²SCAN": 0.18, "PBEsol": 0.14}, "agreement_of_the_functionals": {"formation_energy": "the same sign in all, with a spread of 0.35 eV, or 6% of its mean size", "shift_of_the_barrier": "the same sign in all, with a spread of 0.09 eV, or 49% of its mean size"}, "relaxed_structure": {"r²SCAN": {"bonds_angstrom": {"Hf252": {"N83": 2.03, "O179": 2.06, "O216": 2.08, "O265": 2.1, "O177": 2.22, "O240": 2.53, "O166": 2.83}, "Ti99": {"N86": 2.07, "N83": 2.07, "N82": 2.11, "O177": 2.2, "O217": 2.39}, "Ti100": {"N83": 2.09, "N87": 2.11, "N84": 2.12, "O255": 2.17, "O265": 2.34}, "Ti103": {"N83": 2.02, "N87": 2.04, "N86": 2.07, "O155": 2.13, "O188": 2.18, "N90": 2.21}}, "distances_across_the_vacancy_angstrom": {"Ti99–Ti103": {"now": 2.85, "clean": 2.97}, "Ti100–Ti103": {"now": 2.87, "clean": 2.97}, "Ti99–Ti100": {"now": 2.91, "clean": 3.01}, "Hf252–Ti100": {"now": 3.03, "clean": 3.18}, "Hf252–Ti99": {"now": 3.04, "clean": 3.22}, "Hf252–Ti103": {"now": 4.05, "clean": 4.25}}, "new_bonds_between_host_atoms_angstrom": {"N83–Ti103": 2.02, "N83–Hf252": 2.03}, "broken_bonds_angstrom": {"Ti66–N83": 4.72, "Ti67–N83": 4.73, "Ti70–N83": 3.65, "N83–Ti96": 3.65}, "largest_move_of_a_host_atom_angstrom": {"within 5 Å": 2.93, "beyond": 0.07}, "near_atoms_angstrom": {"N83": [0.1, -0.03, 0.01], "Hf252": [-1.38, 0.4, 1.34], "Ti99": [-1.06, -1.23, -1.22], "Ti100": [-0.33, 1.59, -1.24], "Ti103": [1.69, -0.44, -1.17], "O179": [0.11, 1.06, 2.6], "O177": [-2.78, -0.78, 0.08], "O265": [-2.03, 2.1, 0.29], "N86": [0.57, -1.67, -2.4], "N87": [1.41, 1.19, -2.36], "O166": [0.21, -1.62, 2.52], "O255": [0.96, 2.87, -0.06], "O155": [2.21, -2.22, -0.11], "O217": [-0.57, -3.12, 0.15], "O188": [3.22, 0.59, 0.0], "Hf114": [1.1, 2.63, 1.84], "Hf212": [1.14, -2.99, 1.39], "O216": [-2.39, -0.84, 2.67], "N82": [-2.33, -2.39, -2.43], "N84": [-0.67, 3.35, -2.37], "N90": [3.49, -0.97, -2.33], "O240": [-2.35, 1.96, 3.07]}}}, "other_minima_without_the_electronic_search": {"r²SCAN": [{"eV_higher": 0.11}, {"eV_higher": 0.16}]}, "electrons": {"HSE06": {"oxide_edges_nearest_the_defect_in_the_clean_stack_eV": {"valence": -4.97, "conduction": 0.58}, "those_edges_as_the_layer_of_defects_shifts_them_eV": {"valence": -4.82, "conduction": 0.73}, "peaks_that_it_adds_in_that_gap": [{"eV": -4.64, "state": "filled", "states_on_the_near_atoms": 0.9, "mostly_on": ["O179", "O166", "Hf252", "O188"]}], "bader_electrons_gained_by_the_electrode": 1.33, "bader_charges": {"Hf252": 2.54, "Ti99": 1.45, "Ti100": 1.41, "Ti103": 1.94}, "their_changes_from_the_clean_stack": {"Hf252": -0.15, "Ti99": -0.34, "Ti100": -0.38, "Ti103": 0.06}, "shift_of_the_oxide's_bands_eV_by_distance_from_that_interface": {"4 Å": 0.15, "7 Å": 0.17, "10 Å": 0.14, "12 Å": 0.11, "15 Å": 0.08}}, "LAK": {"oxide_edges_nearest_the_defect_in_the_clean_stack_eV": {"valence": -4.19, "conduction": 0.39}, "those_edges_as_the_layer_of_defects_shifts_them_eV": {"valence": -4.07, "conduction": 0.52}, "peaks_that_it_adds_in_that_gap": "none found", "bader_electrons_gained_by_the_electrode": 1.35, "bader_charges": {"Hf252": 2.55, "Ti99": 1.45, "Ti100": 1.41, "Ti103": 1.95}, "their_changes_from_the_clean_stack": {"Hf252": -0.13, "Ti99": -0.35, "Ti100": -0.4, "Ti103": 0.06}, "spin_on_the_near_atoms_muB": 0.0, "shift_of_the_oxide's_bands_eV_by_distance_from_that_interface": {"4 Å": 0.13, "7 Å": 0.14, "10 Å": 0.11, "12 Å": 0.09, "15 Å": 0.06}}, "r²SCAN": {"oxide_edges_nearest_the_defect_in_the_clean_stack_eV": {"valence": -4.04, "conduction": 0.41}, "those_edges_as_the_layer_of_defects_shifts_them_eV": {"valence": -3.92, "conduction": 0.53}, "peaks_that_it_adds_in_that_gap": "none found", "bader_electrons_gained_by_the_electrode": 1.33, "bader_charges": {"Hf252": 2.49, "Ti99": 1.41, "Ti100": 1.37, "Ti103": 1.9}, "their_changes_from_the_clean_stack": {"Hf252": -0.14, "Ti99": -0.34, "Ti100": -0.39, "Ti103": 0.05}, "spin_on_the_near_atoms_muB": 0.0, "shift_of_the_oxide's_bands_eV_by_distance_from_that_interface": {"4 Å": 0.13, "7 Å": 0.14, "10 Å": 0.11, "12 Å": 0.09, "15 Å": 0.06}}, "PBEsol": {"oxide_edges_nearest_the_defect_in_the_clean_stack_eV": {"valence": -3.56, "conduction": 0.34}, "those_edges_as_the_layer_of_defects_shifts_them_eV": {"valence": -3.46, "conduction": 0.43}, "peaks_that_it_adds_in_that_gap": "none found", "bader_electrons_gained_by_the_electrode": 1.27, "bader_charges": {"Hf252": 2.37, "Ti99": 1.34, "Ti100": 1.3, "Ti103": 1.8}, "their_changes_from_the_clean_stack": {"Hf252": -0.14, "Ti99": -0.32, "Ti100": -0.37, "Ti103": 0.04}, "spin_on_the_near_atoms_muB": 0.0, "shift_of_the_oxide's_bands_eV_by_distance_from_that_interface": {"4 Å": 0.1, "7 Å": 0.11, "10 Å": 0.08, "12 Å": 0.06, "15 Å": 0.04}}}, "run_times": ["search of the defect's forms with the learned potential PET-MAD, 5 runs (275 to 277 atoms): 89 to 573 s each on 16 vCPUs (AMD EPYC, Intel Xeon).", "relaxation with r²SCAN, 18 runs (275 to 277 atoms): 134 to 985 s each on 16 vCPUs (AMD EPYC).", "single point with r²SCAN, 12 runs (275 to 277 atoms): 274 to 1,135 s each on 32 vCPUs (AMD EPYC).", "relaxations with a learned potential, and not DFT, 5 runs (275 to 277 atoms): 6 to 14 s each on one shared H100.", "single point with HSE06, 5 runs (275 to 277 atoms): 85 to 1,919 s each on one H200.", "single point with HSE06, 2 runs (275 to 277 atoms): 86 to 88 s each on one H100.", "single point with LAK, 6 runs (275 to 277 atoms): 699 to 1,586 s each on 32 vCPUs (AMD EPYC).", "single point with PBEsol, 6 runs (275 to 277 atoms): 412 to 1,252 s each on 32 vCPUs (AMD EPYC).", "survey of an interstitial's places with the learned potential PET-MAD, 2 runs (277 atoms): 173 to 209 s each on 16 vCPUs (AMD EPYC, Intel Xeon)."]}